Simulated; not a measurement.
{"formula": "MgNb2S4", "space_group": "Pnnm", "property": "electronic permittivity and Born charges", "method": {"name": "HSE06 perturbation theory, with the ions held, on the structure from r²SCAN", "program": "dft", "known_error": "In our tests of HSE06 on 19 crystals without moments, the electronic permittivity was typically 2% from the measured one, and at worst 35% too low."}, "notes": ["The indices and the reflectance, at normal incidence, hold well below the gap and above the vibrations, and the polarisability is by Clausius and Mossotti's relation. A single permittivity is a mean over directions, and the single index and the reflectance follow from the mean electronic permittivity. The principal indices are listed lowest first, and the birefringence is their spread.", "Tensors have x along a and y in the plane of a and b, and a Born tensor is that of the atom at its site's listed position, with a row for each direction of the field. An element's sites are numbered in the structure's order.", "The structure's stability wasn't tested in HSE06."], "caution": "Some of these results are doubtful; see the notes after them.", "values": {"electronic_permittivity": 11.6, "refractive_index": 3.4, "principal_refractive_indices": [2.511, 3.751, 3.783], "birefringence": 1.272, "reflectance_below_the_gap": 0.298, "electronic_polarisability_Å3_per_formula_unit": 23.6, "electronic_permittivity_tensor": [[14.1, 0, 0], [0, 6.31, 0], [0, 0, 14.3]], "born_charges_e": [{"site": "Mg", "mean": 2.65, "tensor": [[1.98, -0.08, 0], [-0.04, 3.91, 0], [0, 0, 2.05]]}, {"site": "Nb", "mean": -0.06, "tensor": [[-0.18, 0.02, 0], [-0.14, 0.17, 0], [0, 0, -0.17]]}, {"site": "S1", "mean": -0.55, "tensor": [[-0.6, 0.4, 0], [0.38, -0.86, 0], [0, 0, -0.19]]}, {"site": "S2", "mean": -0.72, "tensor": [[-0.21, 0.42, 0], [0.35, -1.26, 0], [0, 0, -0.67]]}]}, "structure": {"cell": {"a": 5.802, "b": 12.895, "c": 3.386}, "sites": [["Mg", "2a", 0, 0, 0], ["Nb", "4g", 0.0077, 0.2519, 0], ["S", "4g", 0.3273, 0.8714, 0], ["S", "4g", 0.3261, 0.6275, 0]], "relaxed_in": "r²SCAN", "starting_structure": "a guess, made by putting other elements into another crystal's structure, and relaxing or resizing it with learned potentials"}, "ground_state": {"method": "r²SCAN", "program": "dft", "energy_above_hull_meV_per_atom": 0, "magnetic_order": "none"}, "notes_on_the_results": {"notes": ["Those differ slightly, which adds to the error of any difference between the runs, and can by itself fail a check.", "The field's k-mesh was a little too coarse. So HSE06's response is corrected by two thirds of the change that r²SCAN shows from that mesh to a converged one, since HSE06's electronic permittivity changed by about that share in our tests. Uncorrected, the mean electronic permittivity is 11.32.", "Where the gap without exact exchange is narrow or closed, as it is here, HSE06's electronic permittivity can be far off.", "The remaining notes are on the crystal's structure and ground state.", "At its size, the gap in r²SCAN is typically 20 to 40% too narrow, by our tests, and can be under half the real one."]}, "run_times": {"this_property": ["HSE06 single point (14 atoms, 30 k-points): 23 s on 16 vCPUs (Intel Xeon).", "HSE06 DFPT permittivity and Born charges with their ground state (14 atoms, 30 k-points): 29 min on 16 vCPUs (Intel Xeon).", "r²SCAN DFPT permittivity and Born charges with their ground state (14 atoms, 30 k-points): 80 s on 16 vCPUs (Intel Xeon).", "r²SCAN DFPT permittivity and Born charges with their ground state (14 atoms, 100 k-points, further k-points of its own for the field's response): 35 s on 16 vCPUs (AMD EPYC).", "Together these used 8.4 vCPU-hours."]}}